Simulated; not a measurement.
{"property": "binding of a point defect to a dislocation", "host": "GaAs", "host_structure": "zinc-blende", "dislocation": "perfect 60° dislocation", "burgers_vector": "1/2⟨110⟩, 4.01 Å long", "line": "⟨110⟩", "glide_plane": "{111}", "core": "Ga core", "form": "glide set, with a 5/7 ring and a single period (rings as seen along the line)", "defect": "Sn in place of Ga", "series": ["Substitutes for Ga, and its vacancy, at the perfect 60° dislocation (Ga core) in GaAs, by defect", "Sn in place of Ga at the dislocations of GaAs, by dislocation"], "definition": "The defect's energy in the perfect crystal less that at its best place found at the core, each over the same cell without it, so that a positive value means attraction. The defect is defined by the atoms added and removed, and may take any shape. The main value has the Fermi level at the middle of each method's own gap, and on each side the charge that HSE06 makes stable there, among those found. The cores' own bands keep their filling.", "cell": "A periodic cell of 576 atoms, 16.0 Å long along the line, has two straight dislocations of opposite sign. Each lies 20 Å from the nearest other, and the cell was strained to cancel its mean stress, except along the line. They were begun undissociated, and the cell is too small for widely split partials. The two cores are chemically unlike, and can carry opposite charges, which shifts each one's electrostatic potential. One dislocation takes the defect.", "method": "Plane-wave PAW DFT in our DFT code, at 0 K, with no vibrations or spin–orbit coupling. Every run has a cutoff of 330 eV (the middle of its fade, and below the program's default for many elements), with our DFT code's larger frozen core for As, and Gaussian smearing of 0.01 eV. r²SCAN relaxed the structures, at its own lattice. The values in HSE06 and a dielectric-dependent r²SCAN hybrid (8.6% exact exchange, which is 1/ε∞ in r²SCAN) are single points on those. Each supercell's energy follows our DFT code's search for lower electronic states, magnetic ones included. The reference is a perfect supercell of 576 atoms with the same length along the line. Forces are under 0.02 eV/Å, at the k-point (¼, ¼, ¼). Charged cells have Kumagai and Oba's correction, with r²SCAN's static permittivity (a mean of 13.7), and the two cells are aligned by the potential at the atoms farthest from the cores. A charge counts only where our own test finds its carriers bound to the defect, and not spread through the cell or along a core. A carrier that only a hybrid's own relaxation would trap is missed.", "search": "At the core the learned potential PET-MAD made 56 relaxations, from unlike sites and from random leaps. At each charge of the main search another learned potential relaxed 33 starts. DFT relaxed 31 structures: the lowest of those and some sites picked for their strain or bonding, and at other charges its own lowest and some with a bond opened. The perfect crystal was searched likewise, with 6 in DFT.", "known_errors": "This kind of calculation missed its small check against measurements. In Si, r²SCAN binds neutral O 44% and neutral B 90% more strongly than measured, and neutral Au 53% more weakly, though measurements average over sites. A weaker check of sites, mostly against images of nitride alloys, passed with 9 of 10: in eight cases in GaN, AlN and diamond (four from one experiment) r²SCAN puts the solute on the observed side of the core, as its size alone would, and in GaN it picks the dislocation that gathers more Al, but not the one that gathers more Mg. Binding energies in other hosts, and the charge levels, are unchecked. In 15 repeats, a cell with 1.8 times the atoms changed r²SCAN's binding by 0.025 eV (3%) on average, and by up to 0.08 eV (20%) for a charged dopant in GaAs. In 5, a longer line changed it by 0.016 eV (1%) on average. In 29 random cases, two searches from different seeds, one twice as wide and neither with exchanges of atoms, gave main values within 0.05 eV in 25. For a vacancy and an interstitial in SiC they differed by 0.6 and 0.7 eV (19 and 66%). In 6 cases the energy at some charge differed by over 0.1 eV, so the other charges and the levels are less sure. On 67 bindings in 14 semiconductors, r²SCAN in VASP differed by 0.024 eV (2%) on average, and at most by 0.18 eV (43%), for Cu in InP. That leaves out five in which VASP ended in another spin state, and those in which it gave no value. In 58 tests of r²SCAN, PBEsol and RPBE on small cells, these settings gave forces within 0.5% of those at 600 eV with the default cores.", "doubts": ["A charged defect's binding here includes the electrostatic potential of a charged line, which depends on the distance to the other core, and in a real crystal on its screening."], "charge": {"at_the_core": -1, "in_the_perfect_crystal": 1}, "binding_energy_eV": {"r²SCAN": 0.39, "HSE06": 0.35, "dielectric-dependent r²SCAN hybrid": 0.39}, "agreement": "All find attraction. They span 0.04 eV, or 11% of their mean size.", "by_charge": {"+1": {"r²SCAN at the core": "3 As + 1 Ga at 2.57–2.62 Å, 0.0 μB", "r²SCAN in the perfect crystal": "4 As at 2.60 Å, 0.0 μB", "binding_eV": {"r²SCAN": 0.11, "HSE06": 0.11}}, "0": {"r²SCAN at the core": "2 As + 2 Ga at 2.57–2.92 Å, 1.0 μB", "r²SCAN in the perfect crystal": "leaves electrons in a band"}, "−1": {"r²SCAN at the core": "2 As + 2 Ga at 2.57–2.79 Å, 0.0 μB", "r²SCAN in the perfect crystal": "3 As + 3 Ga at 2.63–3.19 Å, 0.0 μB, and metastable, as freeing carriers to a band gains 1.26 eV"}, "−2": {"r²SCAN at the core": "3 As + 2 Ga at 2.65–3.05 Å, 1.0 μB, but not stable while the clean core is neutral, so the core itself may hold these carriers", "r²SCAN in the perfect crystal": "not calculated"}, "−3": {"r²SCAN at the core": "3 As + 2 Ga at 2.67–2.95 Å, 0.0 μB, but not stable while the clean core is neutral, so the core itself may hold these carriers", "r²SCAN in the perfect crystal": "not calculated"}}, "charge_levels": {"about": "Transitions between the charges that count, in eV above the perfect crystal's valence edge, so with no shallow, hydrogen-like ones. HSE06 has only the charges that r²SCAN makes stable in or near its gap, at the core or in the crystal. The core's are given only within the window in which the clean core stays neutral, as judged by the clean array's bands and by opening or forming a bond to trap two carriers, with like trials of one.", "r²SCAN": {"crystal's_gap": 0.96, "in_the_perfect_crystal": "none found", "window": [0.16, 0.72], "at_the_core": {"+1/0": 0.28, "0/−1": 0.4}, "binding_eV_with_the_Fermi_level_at_the_window's_ends": [0.11, 0.88]}, "HSE06": {"crystal's_gap": 1.36, "in_the_perfect_crystal": "none found", "window": [0.17, 1.08], "at_the_core": {"+1/0": 0.55, "0/−1": 0.58}, "binding_eV_with_the_Fermi_level_at_the_window's_ends": [0.11, 1.14]}}, "by_place": {"about": "r²SCAN's binding at each unlike place that it relaxed, with the charge +1 there and in the perfect crystal.", "columns": ["x from the core's middle (Å)", "y", "the clean site's volume (% over the crystal's)", "nearest atoms", "binding (eV)"], "rows": [[2.1, 0.8, -1.6, "3 As + 1 Ga at 2.57–2.62 Å", 0.11], [2.4, -2.7, 10.3, "4 As at 2.62–2.76 Å", 0.1], [-1.5, -2.7, 8.7, "4 As at 2.62–2.71 Å", 0.09], [5.4, 0.5, -0.4, "4 As at 2.57–2.66 Å", 0.05], [-9.5, -9.4, 0.2, "4 As at 2.60–2.61 Å", 0.04, "between the dislocations"], [0.0, 0.8, 16.6, "2 As + 2 Ga at 2.58–3.04 Å", -0.06], [1.7, 4.0, -6.6, "4 As at 2.54–2.59 Å", -0.07], [-0.1, 1.0, 16.6, "2 As + 1 Ga at 2.54–2.65 Å", -0.11]]}, "structures_in_r²SCAN": {"about": "Of the main states. Atoms are given in Å from the guest, with z along the line, and at the core y normal to {111}. The crystal's nearest neighbours are 2.45 Å apart. A Löwdin charge depends on its basis, and suits only a comparison of the two places.", "clean_core": {"period_ang": 4.01, "in_8.02_ang_of_line": {"rings_of_3_4_5_or_7_atoms": {"5": 2, "7": 6}, "atoms_without_their_four_usual_neighbours": {"Ga bonded to 2 As and 1 Ga": 2, "Ga bonded to 3 As and 1 Ga": 2}}, "shortest_and_longest_bonds_ang": {"Ga–As": [2.38, 2.65], "Ga–Ga": [2.42, 2.42]}, "least_and_greatest_bond_angle_deg": [93, 143]}, "at_the_core": {"ang_from_the_core's_middle": 0.9, "side": "the extra half-plane's (compressed)", "clean_site's_Voronoi_volume_percent_over_the_crystal's": 16.6, "clean_site's_neighbours": {"As": 2, "Ga": 1}, "electron's_potential_energy_at_the_clean_site_over_the_far_atoms'_eV": -0.15, "nearest_atoms": "2 As + 2 Ga at 2.57–2.79 Å", "ang_off_its_site": 0.93, "host_atoms_that_moved_over_0.3_bonds": 0, "Lowdin_charge_e": 0.26, "moment_added_to_the_cell_muB": 0.0, "charge_correction_eV": 0.06, "atoms": ["Sn 0.00 0.00 0.00", "As -2.19 -1.17 0.68", "As -0.47 2.54 0.12", "Ga 2.21 -0.09 1.45", "Ga 0.04 -0.01 -2.79", "Ga 2.41 -0.16 -2.58", "As 3.33 -1.12 -0.53", "Ga -3.33 -0.36 -1.42", "Ga 1.83 3.19 -0.14", "Ga -1.38 -3.54 0.96", "Ga -1.55 3.19 -1.92", "As -2.00 -1.15 -3.32", "As 2.84 2.26 1.82", "Ga -1.59 3.17 2.16", "Ga -3.28 -0.27 2.63", "As 2.87 2.24 -2.17", "As 0.04 -4.20 -0.96"]}, "in_the_perfect_crystal": {"nearest_atoms": "4 As at 2.60 Å", "ang_off_its_site": 0.0, "host_atoms_that_moved_over_0.3_bonds": 0, "Lowdin_charge_e": 0.5, "moment_added_to_the_cell_muB": 0.0, "charge_correction_eV": 0.05, "atoms": ["Sn 0.00 0.00 0.00", "As 1.23 -0.87 -2.12", "As 1.23 -0.87 2.12", "As -2.45 -0.87 0.00", "As 0.00 2.60 0.00", "Ga -0.02 0.02 -4.06", "Ga -0.02 0.02 4.06", "Ga -1.18 3.31 -2.05", "Ga -3.51 0.01 -2.05", "Ga -3.51 0.01 2.05", "Ga -1.18 3.31 2.05", "Ga 3.53 0.01 -2.01", "Ga 1.16 -3.34 2.01", "Ga 3.53 0.01 2.01", "Ga 1.16 -3.34 -2.01", "Ga -2.33 -3.34 0.00", "Ga 2.37 3.31 0.00"]}}, "run_times": ["r²SCAN relaxation of the host alone in the dipole's cell, with a search for lower electronic states, in our DFT code (576 atoms): 45 s on one H200.", "a search of a defect's sites and shapes, with the learned potential PET-MAD, 2 runs (576 atoms): 151 to 211 s each on 16 vCPUs (AMD EPYC, Intel Xeon).", "r²SCAN relaxation of the defect in the dipole's cell, with a search for lower electronic states, in our DFT code, 31 runs (576 atoms): 49 to 176 s each on one H100.", "relaxations with a learned potential, and not DFT, 8 runs (576 atoms): 4 to 9 s each on one shared H100.", "r²SCAN relaxation of the host after the guest has left, in the dipole's cell, with a search for lower electronic states, in our DFT code, 4 runs (576 atoms): 53 to 72 s each on one H100.", "HSE06 single point of the defect in the dipole's cell, with a search for lower electronic states, in our DFT code, 5 runs (576 atoms): 99 to 115 s each on one H100.", "HSE06 single point of the host alone in the dipole's cell, with a search for lower electronic states, in our DFT code (576 atoms): 92 s on one H200.", "r²SCAN relaxation of carriers that the clean core traps, in the dipole's cell, with a search for lower electronic states, in our DFT code, 5 runs (576 atoms): 67 to 129 s each on one H100.", "r²SCAN relaxation of carriers that the clean core traps, in the dipole's cell, with a search for lower electronic states, in our DFT code (576 atoms): 73 s on one H200.", "dielectric-dependent r²SCAN hybrid single point of the defect in the dipole's cell, with a search for lower electronic states, in our DFT code (576 atoms): 130 s on one H100.", "dielectric-dependent r²SCAN hybrid single point of the host alone in the dipole's cell, with a search for lower electronic states, in our DFT code (576 atoms): 111 s on one H200.", "r²SCAN relaxation of the host alone in the perfect supercell, with a search for lower electronic states, in our DFT code (576 atoms): 41 s on one H100.", "r²SCAN relaxation of the defect in the perfect supercell, with a search for lower electronic states, in our DFT code, 6 runs (576 atoms): 46 to 147 s each on one H100.", "HSE06 single point of the defect in the perfect supercell, with a search for lower electronic states, in our DFT code (576 atoms): 109 s on one H100.", "HSE06 single point of the host alone in the perfect supercell, with a search for lower electronic states, in our DFT code (576 atoms): 87 s on one H200.", "dielectric-dependent r²SCAN hybrid single point of the defect in the perfect supercell, with a search for lower electronic states, in our DFT code (576 atoms): 125 s on one H100.", "dielectric-dependent r²SCAN hybrid single point of the host alone in the perfect supercell, with a search for lower electronic states, in our DFT code (576 atoms): 114 s on one H200."]}